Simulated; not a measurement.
{"formula": "CsLaCdS3", "space_group": "Cmcm", "property": "Bader charges", "method": {"name": "r²SCAN+rVV10, with Bader's analysis of the density", "program": "our DFT code", "known_error": "In our tests on over 100 crystals, our DFT code's and VASP's mean charges of an element differed by 0.01 e in the median, and by about 0.3 e at most, in perchlorates, where our DFT code's match a calculation with all the electrons."}, "notes": ["A Bader charge is not an oxidation state: in a salt it's usually smaller, and in an alloy it also counts how the atoms share the space.", "Our own script averages the atoms' charges, and gives any maximum of the density on a bond between two like atoms of a non-metal or metalloid to those atoms.", "The remaining notes are on the crystal's structure and ground state.", "The gap in r²SCAN+rVV10 is typically 20 to 30% too narrow, by our tests."], "values": {"mean_charges_e": {"Cs": 0.83, "La": 1.92, "Cd": 0.78, "S": -1.17}, "mean_basin_volumes_Å3": {"Cs": 38.5, "La": 21.1, "Cd": 19.4, "S": 34.6}}, "structure": {"cell": {"a": 4.307, "b": 15.179, "c": 11.197}, "sites": [["Cs", "4c", 0, 0.2604, 0.25], ["La", "4a", 0, 0, 0], ["Cd", "4c", 0, 0.5414, 0.25], ["S", "4c", 0, 0.944, 0.25], ["S", "8f", 0, 0.3786, 0.5558]], "relaxed_in": "r²SCAN+rVV10", "starting_structure": "a calculated one from the Open Quantum Materials Database"}, "ground_state": {"method": "r²SCAN+rVV10", "program": "our DFT code", "energy_above_hull_meV_per_atom": 6, "magnetic_order": "none"}, "notes_on_the_results": {"notes": ["The remaining notes are on the crystal's structure and ground state.", "The crystal's relaxation began in space group Pnma with 24 atoms in the primitive cell, and ended within 0.03 Å of the higher symmetry of space group Cmcm."]}, "run_times": {"this_property": ["Our DFT code, r²SCAN+rVV10 single point with Bader charges (12 atoms, 120 k-points): 46 s on 4 vCPUs (Intel Xeon)."]}}